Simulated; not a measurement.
{"formula": "V2O3", "space_group": "C2/c", "property": "core-level shift in X-ray photoemission", "of": {"line": "O 1s", "reference": "IrO₂, in space group 136"}, "method": {"name": "r²SCAN without a U or spin–orbit coupling, with a core electron taken out of one atom in a supercell of 80 atoms, and the valence electrons relaxed (ΔSCF). Our own script subtracts the reference crystal's result", "program": "VASP 6.6.1", "known_error": "Our only tests on magnets were ten lines of Fe, Co, Ni, NiO, Co₃Sn₂S₂, CuBi₂O₄ and VN (to which r²SCAN gives moments), of which divalent Cu's lay 1.5 eV below the measured one, and the others from 0.7 below to 0.4 above, while in ionic oxides without moments most lines were about 1 eV too high."}, "notes": ["The spins were started in the crystal's antiferromagnetic order, but without its U. The reference, IrO₂, is calculated with no moments allowed, so any shift includes what the moments themselves do.", "Counted from the valence band's top, as the known error's measurements of such crystals are too, a shift tells as much of that top as of the atom's charge. Counted from the Fermi level, as most spectra are, the line would lie higher by up to that top's real distance from the conduction band. The top is r²SCAN's, whose error differs between kinds of state, so a small shift between two crystals with unlike tops may be the functional's.", "A positive shift is a higher binding energy than the reference's. The initial-state part is from the level's depth in the ground state, and the screening part is positive where the hole is screened less well than in the reference. Satellites, vibrations and surfaces are left out.", "The level's depth is from the crystal's own cell, and the screening part from two runs of the supercell with the same settings, with the hole and without. There the hole's atom is a species of its own, and the others may have softer PAW files.", "The reference was calculated at its measured structure.", "The remaining notes are on the crystal's structure and ground state.", "In our tests on oxides, the gap in r²SCAN with a U missed measured ones by 0.5 eV on average, and was about as often too wide as too narrow.", "r²SCAN+U can choose the wrong magnetic order, or give one to a crystal that really has none."], "caution": "Some of these results are doubtful; see the notes after them.", "values": {"binding_energy_shift_eV": null, "counted_from": "the valence band's top", "reference_counted_from": "the Fermi level"}, "structure": {"cell": {"a": 8.631, "b": 5.074, "c": 5.545, "beta": 123.34}, "sites": [["V", "8f", 0.0955, 0.2469, 0.0482], ["O", "4e", 0, 0.0696, 0.25], ["O", "8f", 0.1527, 0.4, 0.7579]], "relaxed_in": "r²SCAN+U (U = 1 eV on V)", "starting_structure": "a measured one from the Crystallography Open Database"}, "ground_state": {"method": "r²SCAN+U", "program": "our DFT code", "energy_above_hull_meV_per_atom": 0, "magnetic_order": "antiferromagnetic"}, "notes_on_the_results": {"notes": ["Without any hole, VASP's electrons ended with other moments or a much narrower gap, and so not in the crystal's own state. These numbers are that other state's, and aren't counted as this crystal's values.", "These are the figures that aren't counted. O1: 529.89 eV, which is 0.11 lower than in IrO₂: −0.68 from the level's depth in the ground state, and +0.57 from the screening of the hole. O2: 529.78 eV, which is 0.22 lower than in IrO₂: −0.79 from the level's depth in the ground state, and +0.57 from the screening of the hole. Their mean over the atoms is 529.82 eV, which is 0.18 lower than in IrO₂: −0.75 from the level's depth in the ground state, and +0.57 from the screening of the hole.", "The permittivity couldn't be calculated, so the supercell is left charged, with no correction for that. The energies may be too low by 0.1 to 0.3 eV.", "The remaining notes are on the crystal's structure and ground state.", "Against the structure on which the magnetic orders were first compared, the lowest one's relaxation strains the crystal by up to 2.5% and shifts atoms by up to 0.07 Å."]}, "run_times": {"this_property": ["VASP, r²SCAN ground state with its core levels, 2 runs: 61 s (6 atoms, 1,408 k-points) and 9.8 min (20 atoms, 200 k-points, spin-polarised) on 16 vCPUs.", "VASP, r²SCAN ΔSCF core-level binding energy from a ground state and a core-hole run, 3 runs: from 15 min (48 atoms, 75 k-points) to 28 min (80 atoms, 2×2×2 k-mesh, spin-polarised) on 16 vCPUs (Intel Xeon), summing to 70 min.", "Together these used 21 vCPU-hours.", "Its runs, timed or not, include those on its reference."]}}